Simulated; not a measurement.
{"formula": "SrCa2Pd6PtB2", "space_group": "R-3m", "property": "Bader charges", "method": {"name": "r²SCAN, with Bader's analysis of the density", "program": "our DFT code", "known_error": "In our tests on over 100 crystals, our DFT code's and VASP's mean charges of an element differed by 0.01 e in the median, and by about 0.3 e at most, in perchlorates, where our DFT code's match a calculation with all the electrons."}, "notes": ["A Bader charge is not an oxidation state: in a salt it's usually smaller, and in an alloy it also counts how the atoms share the space.", "Our own script averages the atoms' charges, and gives any maximum of the density on a bond between two like atoms of a non-metal or metalloid to those atoms.", "Electrons between the atoms, as in an electride, count as an atom's unless the density has a maximum there.", "The values leave out spin–orbit coupling."], "values": {"mean_charges_e": {"Sr": 1.36, "Ca": 1.38, "Pd": -0.53, "Pt": -1.12, "B": 0.09}, "mean_basin_volumes_Å3": {"Sr": 16.3, "Ca": 14.2, "Pd": 19.4, "Pt": 26.3, "B": 7.5}}, "structure": {"cell": {"a": 5.539, "c": 22.82}, "sites": [["Sr", "3a", 0, 0, 0], ["Ca", "6c", 0, 0, 0.1472], ["Pd", "18h", 0.1652, 0.8348, 0.398], ["Pt", "3b", 0, 0, 0.5], ["B", "6c", 0, 0, 0.3311]], "relaxed_in": "r²SCAN", "starting_structure": "a calculated one from the Open Quantum Materials Database"}, "ground_state": {"method": "r²SCAN", "program": "our DFT code", "energy_above_hull_meV_per_atom": 53, "magnetic_order": "none"}, "run_times": {"this_property": ["Our DFT code, r²SCAN single point with Bader charges (12 atoms, 500 k-points): 34 s on 4 vCPUs (AMD EPYC)."]}}